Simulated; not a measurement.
{"material": "amorphous Si₅₀La₂₁B₁₉Ge₁₀ oxide", "nominal_atomic_percent": {"B": 6.79, "Ge": 3.57, "La": 7.5, "O": 64.29, "Si": 17.86}, "how_its_cells_were_made": "The learned potential PET-MAD-S 1.6 cooled 6 melts of about 98 atoms (starting temperature 4100 to 4500 K) at 110 to 120 K/ps, with its pressure corrected to DFT's, to 45% of their starting temperature, and then to 300 K in a few ps. VASP, in r²SCAN+rVV10 without spin, then relaxed each glass's atoms and volume at 0 K. Springs kept the hot anions from pairing. So fast a quench leaves more disorder than a real glass has, and the composition may really crystallise or unmix.", "cell": "Number 1 of 6. One cell's values scatter about the glass's.", "atoms_in_the_cell": {"B": 7, "Ge": 4, "La": 7, "O": 65, "Si": 18}, "structure": {"method": "A learned potential's quench, last relaxed in r²SCAN+rVV10 by our DFT code.", "cubic_cell_side_angstrom": 11.312, "positions_angstrom": {"B": [[7.43, 5.25, 11.19], [5.29, 3.58, 5.41], [8.03, 1.86, 5.48], [8.99, 9.93, 6.55], [8.95, 1.19, 0.6], [4.56, 3.04, 7.62], [3.11, 11.21, 3.11]], "Ge": [[1.2, 1.95, 5.06], [5.41, 4.97, 9.34], [10.92, 5.26, 8.95], [6.81, 5.56, 4.23]], "La": [[9.9, 7.74, 4.27], [1.35, 4.17, 2.23], [4.72, 0.72, 9.29], [4.48, 8.64, 8.32], [7.86, 6.89, 7.52], [4.66, 5.91, 1.72], [0.09, 8.43, 8.47]], "O": [[5.65, 7.39, 6.72], [10.01, 1.9, 8.25], [7.82, 6.55, 11.25], [6.21, 8.73, 3.34], [0.44, 7.22, 6.53], [0.05, 6.22, 3.2], [6.03, 4.99, 11.02], [7.22, 10.87, 2.54], [6.86, 5.53, 2.54], [9.68, 2.0, 11.1], [4.24, 8.7, 4.94], [4.28, 1.76, 7.41], [0.91, 8.2, 1.78], [8.92, 11.14, 0.36], [2.61, 5.41, 0.04], [10.83, 9.85, 4.4], [8.0, 6.43, 5.16], [6.78, 8.88, 0.77], [8.69, 8.83, 10.33], [6.44, 7.93, 9.47], [10.83, 4.16, 10.25], [2.57, 6.19, 2.72], [1.96, 10.6, 3.47], [4.36, 9.89, 10.35], [8.2, 1.74, 1.58], [2.18, 10.01, 0.44], [5.07, 6.17, 4.43], [3.1, 6.97, 6.27], [0.01, 10.75, 1.91], [7.72, 9.9, 6.04], [2.14, 0.63, 5.84], [4.66, 3.39, 9.01], [9.59, 11.16, 6.7], [1.8, 3.32, 4.28], [9.85, 10.75, 9.22], [3.13, 10.81, 8.18], [1.59, 8.04, 4.3], [11.05, 9.46, 11.04], [3.19, 1.26, 2.94], [7.94, 1.55, 4.16], [4.02, 7.98, 0.92], [5.91, 10.66, 7.77], [0.3, 2.52, 6.44], [10.54, 3.84, 1.49], [9.55, 8.76, 6.94], [4.84, 3.97, 6.67], [3.89, 3.63, 2.15], [1.26, 5.99, 9.03], [4.03, 6.11, 9.19], [0.6, 11.16, 7.89], [8.98, 2.75, 5.93], [5.59, 10.88, 5.05], [4.54, 2.77, 4.64], [2.53, 7.96, 10.06], [6.54, 4.01, 5.02], [0.11, 1.12, 3.97], [1.9, 9.3, 6.65], [9.96, 6.7, 8.94], [5.79, 1.77, 2.55], [10.25, 4.47, 7.52], [4.22, 10.44, 2.91], [8.31, 4.23, 11.2], [7.19, 1.23, 6.39], [6.83, 5.16, 8.44], [8.75, 8.63, 2.54]], "Si": [[0.34, 10.89, 3.53], [7.34, 9.27, 2.26], [7.26, 1.14, 2.76], [2.58, 6.24, 10.03], [1.75, 7.83, 5.87], [3.35, 8.98, 11.23], [0.73, 9.61, 1.04], [6.56, 11.04, 6.33], [5.11, 9.71, 4.02], [9.81, 3.62, 0.12], [2.0, 10.91, 7.06], [9.59, 10.1, 10.68], [7.34, 8.05, 10.81], [4.57, 7.22, 5.54], [10.37, 0.35, 8.01], [4.37, 2.41, 3.05], [10.18, 2.94, 6.99], [1.34, 7.15, 2.96]]}}, "density": {"method": "The volume that VASP's r²SCAN+rVV10 gave after the learned potential's quench.", "known_error": "It was 4% from the measured density (root mean square) in 45 oxide glasses and dense films.", "g_per_cm3": 3.31}, "thermal_conductivity": {"method": "Calculated by the harmonic theory of Allen and Feldman, in r²SCAN+rVV10 without spin, by our plane-wave PAW DFT code. That relaxed the cell's atoms again at its volume, to 0.003 eV/Å, and found its force constants by perturbation theory, at 500 eV and Γ. They were interpolated to 4×4×4 wavevectors, with the long-ranged forces of the Born charges. A mode's diffusivity sums its couplings to the others by the heat flux, and we gave that sum's delta function a Gaussian's standard deviation of 1.4 meV, which is four spacings of the lower half of the modes. The modes have Bose–Einstein statistics, and the structure is frozen at every temperature. Anharmonicity, the long free paths of sound waves, any electrons' heat and a film's interfaces are left out.", "known_error": "It usually reads low, and it failed its check on films. For about 55 bulk oxide glasses at room temperature, it gave a median 0.8 of the measured value, and 0.65 to 1.1 for eight in ten. About a quarter of those were measured as diffusivities, which we multiplied by our own heat capacities. For 19 oxide and nitride films the median was 0.8 too, but that range was 0.5 to 1.6, and it predicted the changes between one laboratory's films no better than assuming none. In–Zn and In–Ga–Zn oxides read 0.45 to 0.75, and no oxide of Hf or Zr could be checked. Other temperatures are nearly unchecked, and the cold values can be much lower still, as Si₃N₄'s was at 100 K.", "at_300_k_w_per_m_k": 0.572, "along_x_y_and_z_at_300_k_w_per_m_k": [0.632, 0.506, 0.579], "by_temperature_w_per_m_k": {"100 K": 0.323, "150 K": 0.422, "200 K": 0.489, "250 K": 0.537, "300 K": 0.572, "400 K": 0.622, "500 K": 0.653, "600 K": 0.674}}, "dielectric_response": {"method": "Perturbation theory in r²SCAN+rVV10 by our DFT code, on a shifted 2×2×2 mesh, with the ions' part from the harmonic modes at Γ. One soft mode can dominate that part in a cell.", "known_error": "These weren't themselves checked against measurements. In 356 oxide cells both constants were a median 2% above those of a method in VASP, whose static constant erred by about 25% against measured oxides. That one was 1.6 to 1.8 times too high for five of nine films with much La or Zr, and only 0.4 to 0.6 of the four highest measured constants, those of Nb₂O₅, SrTa₂O₆, LaLuO₃ and a bismuth borate.", "electronic_dielectric_constant": 2.63, "static_dielectric_constant": 6.91, "mean_born_charges_e": {"B": 2.3, "Ge": 3.3, "La": 3.83, "O": -1.78, "Si": 3.3}}, "run_times": ["r²SCAN+rVV10 relaxation, perturbation theory with a field and Allen–Feldman sums in our DFT code (101 atoms): 516 s on 16 vCPUs (AMD EPYC)."]}